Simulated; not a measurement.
{"formula": "C3H4KN7O", "space_group": "P2_1", "property": "phonon spectrum", "method": {"name": "harmonic phonons by finite displacements in r²SCAN+rVV10", "program": "The DFT code for the forces and phonopy 4.13 for the interpolation, with our own scripts for the force constants and sums", "known_error": "In our tests of r²SCAN on insulators without moments, the highest optical frequency at Γ, without any longitudinal shift, was typically 1.3% from the measured one (91 crystals) and the entropy at 298 K 1.2% (62), with nine in ten within about 6 and 4%, but one soft polar mode was 30% too low."}, "notes": ["The force constants are from frozen waves at 8 distinct wavevectors, on a superlattice that is at least 7 Å across.", "The LO–TO splitting is from Born charges and ε∞ found by perturbation theory with r²SCAN.", "The optical frequencies at Γ are without the shift of the longitudinal modes.", "The sums over the modes are given whether or not the crystal survives to each temperature, and leave out anharmonicity and thermal expansion.", "An instability between the calculated wavevectors could be missed, as could a weak one to a uniform strain.", "The Debye temperature is that of a Debye spectrum with the same mean frequency, and can lie far from the usual one, which rests on the sound waves.", "Wavevectors q are in the reciprocal axes of the conventional cell.", "The remaining notes are on the crystal's structure and ground state.", "The gap in r²SCAN+rVV10 is typically 20 to 30% too narrow, by our tests."], "caution": "Some of these results are doubtful; see the notes after them.", "structure": {"cell": {"a": 3.61, "b": 12.369, "c": 7.589, "beta": 94.21}, "sites": [["K", "2a", 0.0134, 0, 0.165], ["C", "2a", 0.2068, 0.7942, 0.8429], ["C", "2a", 0.3597, 0.142, 0.8106], ["C", "2a", 0.3934, 0.7506, 0.0027], ["O", "2a", 0.4762, 0.5459, 0.5735], ["N", "2a", 0.038, 0.3092, 0.4167], ["N", "2a", 0.0788, 0.4017, 0.3354], ["N", "2a", 0.0725, 0.895, 0.8292], ["N", "2a", 0.1398, 0.739, 0.6923], ["N", "2a", 0.3669, 0.2399, 0.738], ["N", "2a", 0.4906, 0.6449, 0.024], ["N", "2a", 0.4778, 0.8116, 0.1445], ["H", "2a", 0.2544, 0.2661, 0.6133], ["H", "2a", 0.2491, 0.0714, 0.7418], ["H", "2a", 0.3308, 0.5062, 0.4805], ["H", "2a", 0.3495, 0.6145, 0.5917]], "relaxed_in": "r²SCAN+rVV10", "starting_structure": "a measured one from the Crystallography Open Database"}, "values": {"has_imaginary_modes": null, "highest_frequency_cm-1": 3509, "optical_frequencies_at_gamma_cm-1": [53, 55, 67, 83, 88, 92, 98, 104, 114, 115, 125, 127, 130, 132, 140, 148, 157, 162, 170, 177, 181, 188, 190, 195, 206, 232, 232, 404, 405, 438, 439, 498, 498, 610, 624, 660, 662, 736, 738, 739, 740, 745, 753, 796, 797, 815, 818, 908, 908, 966, 969, 995, 997, 1014, 1016, 1076, 1076, 1078, 1081, 1113, 1119, 1121, 1133, 1189, 1189, 1208, 1210, 1231, 1233, 1284, 1288, 1312, 1314, 1351, 1353, 1411, 1415, 1500, 1503, 1596, 1596, 1597, 1599, 1638, 1638, 2792, 2796, 3260, 3261, 3419, 3422, 3459, 3493], "highest_longitudinal_frequency_at_gamma_cm-1": 3509, "frequencies_at_zone_boundary_cm-1": {"q = (0, 1/2, 0)": [24, 24, 40, 40, 62, 62, 85, 85, 97, 97, 110, 110, 120, 120, 123, 123, 135, 135, 156, 156, 166, 166, 181, 181, 190, 190, 204, 204, 235, 235, 404, 404, 438, 438, 498, 498, 623, 623, 662, 662, 737, 737, 740, 740, 750, 750, 797, 797, 818, 818, 908, 908, 968, 968, 996, 996, 1015, 1015, 1076, 1076, 1080, 1080, 1115, 1115, 1129, 1129, 1189, 1189, 1209, 1209, 1233, 1233, 1287, 1287, 1314, 1314, 1353, 1353, 1414, 1414, 1501, 1501, 1596, 1596, 1599, 1599, 1638, 1638, 2796, 2796, 3261, 3261, 3421, 3421, 3490, 3490], "q = (0, 0, 1/2)": [38, 45, 45, 51, 68, 71, 75, 77, 87, 95, 102, 112, 117, 119, 126, 130, 135, 136, 160, 168, 173, 182, 190, 199, 202, 205, 215, 220, 232, 234, 401, 401, 422, 422, 489, 490, 611, 626, 660, 661, 733, 734, 743, 745, 748, 759, 796, 796, 815, 815, 908, 908, 965, 972, 997, 1000, 1013, 1018, 1073, 1078, 1080, 1081, 1112, 1119, 1121, 1131, 1189, 1190, 1204, 1213, 1241, 1242, 1275, 1279, 1315, 1318, 1354, 1356, 1408, 1414, 1499, 1501, 1595, 1597, 1600, 1601, 1638, 1640, 2837, 2869, 3260, 3261, 3420, 3426, 3459, 3499], "q = (0, 1/2, 1/2)": [40, 40, 58, 58, 63, 63, 75, 75, 92, 92, 103, 103, 118, 118, 128, 128, 137, 137, 163, 163, 181, 181, 196, 196, 202, 202, 217, 217, 233, 233, 401, 401, 422, 422, 490, 490, 619, 619, 661, 661, 733, 733, 743, 743, 754, 754, 796, 796, 815, 815, 908, 908, 968, 968, 998, 998, 1015, 1015, 1076, 1076, 1081, 1081, 1114, 1114, 1128, 1128, 1189, 1189, 1208, 1208, 1242, 1242, 1277, 1277, 1317, 1317, 1355, 1355, 1411, 1411, 1500, 1500, 1596, 1596, 1600, 1600, 1639, 1639, 2851, 2851, 3260, 3260, 3423, 3423, 3479, 3479], "q = (1/2, 0, 1/2)": [50, 56, 61, 87, 88, 99, 102, 105, 117, 120, 124, 127, 133, 134, 144, 145, 152, 156, 160, 163, 167, 172, 181, 183, 186, 196, 198, 204, 236, 236, 388, 390, 439, 439, 497, 497, 628, 631, 662, 662, 727, 736, 745, 746, 753, 755, 796, 796, 817, 824, 916, 917, 974, 976, 994, 998, 1027, 1027, 1073, 1073, 1077, 1080, 1108, 1115, 1119, 1129, 1185, 1187, 1204, 1206, 1229, 1230, 1283, 1284, 1312, 1313, 1350, 1350, 1409, 1414, 1496, 1499, 1596, 1596, 1598, 1599, 1631, 1632, 2786, 2787, 3260, 3260, 3410, 3420, 3459, 3473], "q = (1/2, 1/2, 1/2)": [52, 52, 80, 80, 89, 89, 103, 103, 119, 119, 127, 127, 132, 132, 146, 146, 151, 151, 161, 161, 173, 173, 180, 180, 192, 192, 201, 201, 236, 236, 389, 389, 439, 439, 497, 497, 629, 629, 662, 662, 731, 731, 745, 745, 754, 754, 796, 796, 820, 820, 916, 916, 975, 975, 996, 996, 1027, 1027, 1073, 1073, 1078, 1078, 1110, 1110, 1125, 1125, 1186, 1186, 1205, 1205, 1230, 1230, 1283, 1283, 1312, 1312, 1350, 1350, 1411, 1411, 1497, 1497, 1596, 1596, 1598, 1598, 1631, 1631, 2787, 2787, 3260, 3260, 3414, 3414, 3467, 3467], "q = (1/2, 0, 0)": [62, 66, 85, 85, 97, 100, 102, 108, 113, 115, 122, 127, 134, 137, 145, 146, 150, 152, 162, 163, 170, 182, 195, 198, 200, 202, 215, 221, 238, 239, 386, 386, 422, 423, 488, 489, 628, 631, 662, 663, 732, 742, 742, 744, 747, 752, 796, 796, 818, 823, 917, 917, 973, 977, 995, 999, 1027, 1027, 1073, 1077, 1078, 1078, 1108, 1113, 1121, 1128, 1185, 1187, 1200, 1204, 1239, 1241, 1272, 1274, 1315, 1315, 1353, 1354, 1406, 1411, 1496, 1497, 1595, 1596, 1600, 1600, 1631, 1631, 2804, 2805, 3260, 3260, 3410, 3419, 3459, 3473], "q = (1/2, 1/2, 0)": [64, 64, 89, 89, 92, 92, 104, 104, 116, 116, 125, 125, 136, 136, 146, 146, 152, 152, 161, 161, 176, 176, 196, 196, 201, 201, 218, 218, 239, 239, 386, 386, 423, 423, 489, 489, 629, 629, 662, 662, 736, 736, 743, 743, 751, 751, 796, 796, 820, 820, 917, 917, 975, 975, 997, 997, 1027, 1027, 1075, 1075, 1078, 1078, 1110, 1110, 1125, 1125, 1186, 1186, 1202, 1202, 1240, 1240, 1273, 1273, 1315, 1315, 1353, 1353, 1408, 1408, 1496, 1496, 1596, 1596, 1600, 1600, 1631, 1631, 2804, 2804, 3260, 3260, 3414, 3414, 3467, 3467]}, "dispersion_cm-1": {"(ζ, 0, 0)": {"ζ = 0": [0, 0, 0, 53, 55, 67, 84, 88, 98, 98, 108, 115, 120, 125, 127, 130, 132, "…", 3261, 3422, 3426, 3459, 3494], "ζ = 1/4*": [31, 59, 68, 71, 78, 80, 91, 100, 105, 110, 116, 123, 128, 133, 135, "…", 3260, 3415, 3423, 3460, 3479], "ζ = 1/2": [62, 66, 85, 85, 97, 100, 101, 108, 113, 115, 122, 127, 134, 137, 145, "…", 3260, 3410, 3419, 3459, 3473]}, "(0, ζ, 0)": {"ζ = 0": [0, 0, 0, 54, 55, 68, 83, 89, 92, 99, 104, 114, 118, 127, 128, 131, 132, "…", 3261, 3419, 3423, 3487, 3493], "ζ = 1/4*": [12, 21, 26, 45, 58, 70, 77, 93, 94, 100, 101, 117, 118, 121, 126, "…", 3261, 3420, 3422, 3488, 3492], "ζ = 1/2": [24, 24, 40, 40, 62, 62, 85, 85, 97, 97, 110, 110, 120, 120, 123, 123, 135, 135, 156, 156, 166, 166, 181, 181, 190, 190, 204, 204, 235, 235, "…", 1638, 1638, 2796, 2796, 3261, 3261, 3421, 3421, 3490, 3490]}, "(0, 0, ζ)": {"ζ = 0": [0, 0, 0, 53, 55, 67, 83, 88, 93, 98, 104, 114, 115, 125, 127, 130, 133, "…", 3261, 3421, 3422, 3459, 3509], "ζ = 1/4*": [22, 27, 51, 59, 66, 74, 79, 83, 84, 98, 106, 108, 115, 117, 127, "…", 3261, 3420, 3425, 3459, 3504], "ζ = 1/2": [38, 45, 45, 51, 68, 71, 75, 77, 87, 95, 102, 112, 117, 119, 126, "…", 3261, 3420, 3426, 3459, 3499]}}, "density_of_states": {"bin_width_cm-1": 200, "percent_of_modes": [27, 6, 5, 12, 8, 12, 10, 8, 2, 0, 0, 0, 0, 1, 1, 0, 2, 4]}, "mean_frequency_cm-1": 940, "mean_frequency_by_element_cm-1": {"K": 129, "C": 935, "O": 341, "N": 718, "H": 1684}, "debye_temperature_of_the_mean_frequency_K": 1803, "widest_gap_cm-1": 1146, "branch_groups": [{"branches": 28, "range_cm-1": [0, 221], "kinetic_energy_percent": {"N": 48, "K": 20, "O": 15, "C": 14}}, {"branches": 2, "range_cm-1": [229, 240], "kinetic_energy_percent": {"O": 61, "K": 20}}, {"branches": 2, "range_cm-1": [386, 407], "kinetic_energy_percent": {"N": 67, "C": 30}}, {"branches": 2, "range_cm-1": [422, 442], "kinetic_energy_percent": {"N": 82, "C": 16}}, {"branches": 2, "range_cm-1": [488, 498], "kinetic_energy_percent": {"N": 73, "C": 24}}, {"branches": 2, "range_cm-1": [610, 632], "kinetic_energy_percent": {"H": 93}}, {"branches": 2, "range_cm-1": [660, 663], "kinetic_energy_percent": {"N": 60, "C": 21, "H": 19}}, {"branches": 6, "range_cm-1": [727, 775], "kinetic_energy_percent": {"N": 50, "H": 32, "C": 17}}, {"branches": 2, "range_cm-1": [796, 797], "kinetic_energy_percent": {"C": 70, "N": 29}}, {"branches": 2, "range_cm-1": [814, 824], "kinetic_energy_percent": {"H": 95}}, {"branches": 2, "range_cm-1": [908, 917], "kinetic_energy_percent": {"H": 75, "C": 23}}, {"branches": 2, "range_cm-1": [965, 977], "kinetic_energy_percent": {"N": 50, "H": 30, "C": 20}}, {"branches": 2, "range_cm-1": [994, 999], "kinetic_energy_percent": {"N": 73, "C": 18}}, {"branches": 2, "range_cm-1": [1013, 1027], "kinetic_energy_percent": {"H": 69, "N": 22}}, {"branches": 4, "range_cm-1": [1073, 1082], "kinetic_energy_percent": {"N": 89}}, {"branches": 4, "range_cm-1": [1108, 1133], "kinetic_energy_percent": {"N": 81, "H": 17}}, {"branches": 2, "range_cm-1": [1185, 1190], "kinetic_energy_percent": {"N": 96}}, {"branches": 2, "range_cm-1": [1200, 1213], "kinetic_energy_percent": {"N": 59, "H": 26, "C": 14}}, {"branches": 2, "range_cm-1": [1229, 1242], "kinetic_energy_percent": {"N": 80, "C": 11}}, {"branches": 2, "range_cm-1": [1272, 1290], "kinetic_energy_percent": {"N": 43, "C": 42, "H": 15}}, {"branches": 2, "range_cm-1": [1312, 1318], "kinetic_energy_percent": {"N": 50, "C": 43}}, {"branches": 2, "range_cm-1": [1350, 1356], "kinetic_energy_percent": {"C": 51, "N": 44}}, {"branches": 2, "range_cm-1": [1406, 1416], "kinetic_energy_percent": {"C": 61, "N": 31}}, {"branches": 2, "range_cm-1": [1496, 1503], "kinetic_energy_percent": {"C": 61, "N": 25, "H": 14}}, {"branches": 4, "range_cm-1": [1595, 1601], "kinetic_energy_percent": {"C": 50, "H": 35, "N": 15}}, {"branches": 2, "range_cm-1": [1631, 1640], "kinetic_energy_percent": {"H": 93}}, {"branches": 2, "range_cm-1": [2786, 2883], "kinetic_energy_percent": {"H": 89, "N": 11}}, {"branches": 2, "range_cm-1": [3259, 3261], "kinetic_energy_percent": {"H": 91}}, {"branches": 2, "range_cm-1": [3410, 3427], "kinetic_energy_percent": {"H": 96}}, {"branches": 2, "range_cm-1": [3459, 3509], "kinetic_energy_percent": {"H": 92}}], "zero_point_energy_meV_per_atom": 174.7, "vibrational_free_energy_meV_per_atom": {"50 K": 175, "100 K": 173, "200 K": 166, "298 K": 154, "600 K": 97, "1000 K": -20}, "vibrational_entropy_J_per_K_mol_atoms": {"50 K": 1.5, "100 K": 4.5, "200 K": 9.4, "298 K": 13.2, "600 K": 23.0, "1000 K": 32.7}, "isochoric_heat_capacity_J_per_K_mol_atoms": {"50 K": 2.8, "100 K": 5.7, "200 K": 8.6, "298 K": 11.0, "600 K": 17.0, "1000 K": 20.6}, "isochoric_specific_heat_at_298_K_J_per_g_K": 0.915, "mean_on_site_force_constant_N_per_m": {"K": 45, "C": 853, "O": 534, "N": 630, "H": 240}, "rms_displacement_along_one_axis_at_298_K_Å": null, "rms_displacement_along_one_axis_at_0_K_Å": null, "rms_displacement_by_axis_at_298_K_Å": null}, "ground_state": {"method": "r²SCAN+rVV10", "program": "dft", "energy_above_hull_meV_per_atom": 187, "magnetic_order": "none"}, "notes_on_the_results": {"notes": ["No mode is imaginary at the wavevectors that were calculated. Between them the interpolation dips to 16i cm⁻¹ in a few modes, which is probably its own error. Calculated directly at q = (1/6, 0, −1/6), where it gave 16i, the lowest mode is 25 cm⁻¹.", "The mode of 24 cm⁻¹ at q = (0, 1/2, 0) is within the calculation's noise of zero, and so might be imaginary.", "The zone's boundary is listed only where a wave doubles the cell. The softest mode there has 49% of its kinetic energy on N, 23% on K and 16% on C, and moves the atoms mostly along a.", "The displacements are unsettled and may be far off, and the sums at 50 to 200 K are less sure than the rest, since they rest on the longest waves, which the interpolation makes too soft.", "The dispersion's lines are in the reciprocal axes of the conventional cell, and run from Γ up to the wave that doubles the primitive cell. A point with * is interpolated, which is least sure for the lowest branches, and can make a real mode imaginary. At ζ = 0 the longitudinal modes have their shift for that direction. On a superlattice under 10 Å across, a low mode with * can be off by half or more, as one was in our test of HfVGe. Here the interpolation may well make the lowest modes too soft. Only the lowest and the highest modes are listed, and … stands for the rest."]}, "run_times": {"this_property": ["r²SCAN+rVV10 single point, 482 runs: from 7 s (32 atoms, 48 k-points) to 48 s (192 atoms, 6 k-points) on 16 vCPUs, summing to 2.4 h.", "r²SCAN DFPT permittivity and Born charges with their ground state (32 atoms, 30 k-points, further k-points of its own for the field's response): 17 s on 16 vCPUs (AMD EPYC).", "phonopy, phonon spectrum and thermal properties from given force constants (32 atoms): 12 s on 4 vCPUs (AMD EPYC).", "phonopy, phonon density of states from given force constants (32 atoms): 6 s on 4 vCPUs (AMD EPYC).", "phonopy, phonon dispersion from given force constants (32 atoms): 3 s on 4 vCPUs (AMD EPYC).", "Together these used 39 vCPU-hours."]}}